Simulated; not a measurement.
{"formula": "B4C", "space_group": "R-3m", "property": "Seebeck coefficient against doping and temperature", "of": {"carriers": "electrons"}, "method": {"name": "Boltzmann equation at a constant relaxation time, on HSE06's bands with spin–orbit coupling, as our own script fitted them to its levels and r²SCAN's", "program": "The DFT code and BoltzTraP2 26.3.1"}, "notes": ["BoltzTraP2 interpolated the bands from 472 k-points that symmetry leaves distinct, and misses further points near the edges by about 1 meV.", "Each mass is that of one parabolic band with as many electrons and the same conductivity or Seebeck coefficient.", "The values without an axis are for grains of all orientations side by side.", "While one sign of carrier conducts, the coefficient depends on how the relaxation time changes with energy, and not on its length. The second set of values has scattering in proportion to the density of states, which in doped crystals missed measurements by more, nearly always falling short, and sometimes had the wrong sign.", "Doping only moves the Fermi level in the static crystal's bands, which is crude at 10²¹ per cm³. Phonon drag and polarons are left out, and whether the crystal can be so doped or so heated isn't calculated.", "The remaining notes are on the crystal's structure and ground state.", "A real form can lie above another if it is made at high pressure or temperature. DFT can also misrank two forms, as r²SCAN puts rutile above anatase, and hcp Co above bcc.", "The gap in r²SCAN is typically 20 to 30% too narrow, by our tests."], "caution": "Some of these results are doubtful; see the notes after them.", "structure": {"cell": {"a": 5.632, "c": 12.076}, "sites": [["B", "18h", 0.1079, 0.8921, 0.3861], ["B", "18h", 0.166, 0.834, 0.1404], ["C", "3a", 0, 0, 0], ["C", "6c", 0, 0, 0.1098]], "relaxed_in": "r²SCAN", "starting_structure": "a calculated one from the Alexandria database"}, "values": {"net_doping_per_cm3": [1e+18, 1e+19, 1e+20, 1e+21], "seebeck_coefficient_microvolt_per_K": {"300 K": [-659, -461, -266, -100], "600 K": [-744, -546, -348, -161], "900 K": [-785, -587, -389, -194]}, "seebeck_coefficient_with_scattering_by_density_of_states_microvolt_per_K": {"300 K": [-618, -420, -226, -62], "600 K": [-705, -506, -310, -135], "900 K": [-758, -560, -362, -176]}, "seebeck_coefficient_by_axis_microvolt_per_K": {"a": {"300 K": [-656, -458, -263, -97], "600 K": [-740, -542, -345, -158], "900 K": [-782, -584, -386, -192]}, "c": {"300 K": [-672, -474, -279, -112], "600 K": [-758, -560, -363, -173], "900 K": [-796, -598, -400, -203]}}, "conductivity_over_relaxation_time_1e18_per_ohm_m_s": {"300 K": [0.022, 0.22, 2.2, 21], "600 K": [0.021, 0.21, 2.1, 20], "900 K": [0.019, 0.19, 1.9, 18]}, "conductivity_over_relaxation_time_by_axis_1e18_per_ohm_m_s": {"a": {"300 K": [0.028, 0.28, 2.8, 25], "600 K": [0.025, 0.25, 2.5, 24], "900 K": [0.023, 0.23, 2.3, 22]}, "c": {"300 K": [0.011, 0.11, 1.1, 12], "600 K": [0.012, 0.12, 1.2, 12], "900 K": [0.011, 0.11, 1.1, 11]}}, "fermi_level_above_the_conduction_band_bottom_eV": {"300 K": [-0.14, -0.08, -0.01, 0.09], "600 K": [-0.33, -0.21, -0.08, 0.06], "900 K": [-0.54, -0.36, -0.18, 0.03]}, "conductivity_mass_in_electron_masses": {"300 K": [1.3, 1.3, 1.3, 1.4], "600 K": [1.4, 1.4, 1.4, 1.4], "900 K": [1.5, 1.5, 1.5, 1.5]}, "seebeck_mass_in_electron_masses": {"300 K": [3.6, 3.6, 3.6, 3.6], "600 K": [3.5, 3.5, 3.5, 3.4], "900 K": [3.2, 3.2, 3.2, 3.0]}, "highest_power_factor_over_relaxation_time_1e10_W_per_m_K2_s": {"300 K": 22, "600 K": 51, "900 K": 70}, "doping_at_that_power_factor_per_cm3": {"300 K": 5e+20, "600 K": 1e+21, "900 K": 1e+21}, "seebeck_coefficient_at_that_power_factor_microvolt_per_K": {"300 K": -136, "600 K": -161, "900 K": -194}, "gap_of_these_bands_eV": 2.52}, "ground_state": {"method": "r²SCAN", "program": "dft", "energy_above_hull_meV_per_atom": 78, "magnetic_order": "none"}, "notes_on_the_results": {"notes": ["The bands are r²SCAN's, corrected by a fit to HSE06's own levels at 58 k-points. Near the edges the fit misses a point that is left out of it by about 2 meV, on average.", "The bands have a gap of 2.52 eV, against a gap of 1.79 eV in r²SCAN with spin–orbit coupling.", "Within 0.3 eV of their bottom, the conduction bands have minima at the zone-boundary point k = (0.5, 0, 0.5) (3 valleys). Here k is in the reciprocal axes of the conventional cell. Valleys with a barrier of under 15 meV between them count as one.", "The highest power factor is sought among the dopings of 10¹⁷ to 10²¹ per cm³ that give the coefficient the carriers' own sign, and leave the Fermi level within 0.5 eV of the gap. At 600 and 900 K it is still rising at one of those limits.", "The remaining notes are on the crystal's structure and ground state.", "The crystal lies 78 meV per atom above another structure of this formula, one from the Materials Project in space group Cm."], "on_the_method": {"known_error": "In our only tests with gaps over 1 eV in r²SCAN, on three oxides and TiCoSb, whose gaps reach 2.2 eV, it fell short of all 14 measured coefficients, typically by a third."}}, "run_times": {"this_property": ["r²SCAN+SOC single point with band energies, 6 runs (15 atoms, 80 k-points): from 7 s (bands at 10 k-points) to 19 s (bands at 261 k-points) on 16 vCPUs, summing to 65 s.", "Gaussian-process model of a hybrid's correction to the bands, 3 runs: 2 to 3 s each on 4 vCPUs (AMD EPYC), summing to 7 s.", "HSE06+SOC single point with band energies, 2 runs (15 atoms, 50 k-points, light settings): 43 s (bands at 20 k-points) and 52 s (bands at 28 k-points) on 16 vCPUs (AMD EPYC).", "BoltzTraP2, band interpolation and Boltzmann transport (15 atoms, 6 bands, 472 irreducible k-points): 6 s on 4 vCPUs (AMD EPYC).", "BoltzTraP2, band interpolation and search for valleys (15 atoms, 6 bands, 472 irreducible k-points): 5 s on 4 vCPUs (AMD EPYC).", "Together these used 44 vCPU-minutes."]}}